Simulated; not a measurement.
{"formula": "AuGe3Te4", "space_group": "Amm2", "property": "plasma frequency and Fermi velocity", "method": {"name": "r²SCAN+rVV10", "program": "The DFT code and BoltzTraP2 26.3.1", "known_error": "In our tests on 28 metals, its plasma frequencies missed the measured ones by 13% in the median and were mostly too high, most of all in the magnets Fe and FeSn, at 1.7 and 2.6 times the measured."}, "notes": ["BoltzTraP2 interpolated the bands from 1177 irreducible k-points. The sums over the Fermi surface are at 300 K, without spin–orbit coupling. The plasma frequency is Drude's, unscreened. All electrons are taken to have one mean free path λ, which isn't calculated. Correlations that make electrons heavier are left out."], "values": {"plasma_frequency_eV": 4.85, "rms_fermi_velocity_1e5_m_per_s": 8.4, "resistivity_times_mean_free_path_1e-16_ohm_m2": 18.3, "lowest_plasma_frequency_eV": 4.48, "highest_plasma_frequency_eV": 5.46, "resistivity_times_mean_free_path_along_best_axis_1e-16_ohm_m2": 15.3, "resistivity_times_mean_free_path_along_worst_axis_1e-16_ohm_m2": 20.4}, "structure": {"cell": {"a": 4.138, "b": 11.767, "c": 8.24}, "sites": [["Au", "2a", 0, 0, 0], ["Ge", "2a", 0, 0, 0.4989], ["Ge", "4e", 0.5, 0.2495, 0.2573], ["Te", "2b", 0.5, 0, 0.2439], ["Te", "2b", 0.5, 0, 0.7512], ["Te", "4d", 0, 0.2508, 0.9943]], "relaxed_in": "r²SCAN+rVV10", "starting_structure": "a calculated one from the Alexandria database"}, "ground_state": {"method": "r²SCAN+rVV10", "program": "dft", "energy_above_hull_meV_per_atom": 67, "magnetic_order": "none"}, "notes_on_the_results": {"notes": ["The plasma frequency is 5.46 eV along b, 4.55 along c and 4.48 along a, with a root mean square of 4.85. On their own k-mesh, these sums have 0.32 states per eV and atom at the Fermi level.", "The resistivity times λ is 15.3 × 10⁻¹⁶ Ω m² along b, 20.3 along c and 20.4 along a, with a harmonic mean of 18.3."]}, "run_times": {"this_property": ["r²SCAN+rVV10 single point with band energies, 7 runs (8 atoms, 240 k-points): from 13 s (bands at 74 k-points) to 59 s (bands at 1,177 k-points) on 16 vCPUs (AMD EPYC), summing to 3.5 min.", "BoltzTraP2, band interpolation and Boltzmann transport, 4 runs (8 atoms, 4 bands): from 6 s (74 irreducible k-points) to 11 s (1,177 irreducible k-points) on 4 vCPUs (AMD EPYC), summing to 29 s.", "Together these used 57 vCPU-minutes."]}}